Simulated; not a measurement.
{"material": "amorphous Hf₈₄Ti₁₀Ta₆ oxide", "family": "amorphous high-κ oxides", "design": {"base": "Hf", "second": "Ti", "second_percent": 10, "third": "Ta", "third_percent": 6, "fourth": null, "fourth_percent": 0, "nitrogen": 0}, "nominal_atomic_percent": {"Hf": 27.72, "O": 67.0, "Ta": 1.98, "Ti": 3.3}, "method": "One cell of this glass, which learned potentials quenched from the melt and DFT then relaxed. One cell's values scatter about the glass's. Springs kept the hot anions from pairing. So fast a quench leaves more disorder than a real glass has, and the composition may really crystallise or unmix. VASP then calculated the cells in r²SCAN+rVV10 at one k-point, without spin. A cell counts as relaxed if no force is over 0.15 eV/Å. A learned potential proposes how the ions follow a strain or a field, and directions in which it slides are pinned. That can leave one cell's modulus a fifth too high. The moduli are Voigt's averages, an upper bound. Neighbours are counted within 1.32 times the cation's usual distance to its three nearest anions, and their means are over the cations. The mean bond length averages each kind of bond's median. The formation energy is from the elements' crystals and molecules, whose runs had their own cutoff and k-meshes, with no correction. The electrons' responses are plain r²SCAN's. The spectrum is of independent electrons on a finer mesh, with the empty bands raised by HSE06's shift. Tauc's line is fitted where α is 30,000 to 200,000 per cm, and no gap is given where it ends well below the cells' lowest transitions. The index is at 633 nm, from ε∞ in a finite field, with that spectrum's dispersion.", "check_against_measurements": {"summary": "Against measurements on dense films and bulk glasses of oxides and oxynitrides, this method's mean error, and its root-mean-square error in a change, were: density 1% low and 5% (45 cases); Young's modulus 18% low and 21% (29 cases); index 1% high and 3% (34 cases); dielectric constant κ 3% low and 37% (76 cases); Tauc gap 13% low and 23% (31 cases, and 1 with no value). Over amorphous materials of all sorts, they were 1% high and 2% for 50 bond lengths, and 1% high and 13% for 53 coordination numbers. No formation energy or thermal conductivity was compared.", "properties": {"density": {"bar": "met", "least_change_taken_as_resolved": "12%"}, "Young's modulus": {"bar": "missed, with an error in a change of 21% (23% among films), against a bar of 11% and 64% for predicting no change", "least_change_taken_as_resolved": "26%"}, "refractive index": {"bar": "missed, with an error in a change of 4.1% among films, against a bar of 3.5% and 19% for predicting no change", "least_change_taken_as_resolved": "7%"}, "dielectric constant κ": {"bar": "missed, with an error in a change of 37% (45% among films), against a bar of 15% and 90% for predicting no change", "least_change_taken_as_resolved": "57%"}, "Tauc gap": {"bar": "missed, with an error in a change of 23%, against a bar of 9% and 39% for predicting no change", "least_change_taken_as_resolved": "26%"}, "mean bond length": {"bar": "missed, with an error in a change of 2.7% among films, against a bar of 2% and 22% for predicting no change", "least_change_taken_as_resolved": "4%"}, "mean coordination number": {"bar": "missed, with an error in a change of 13% (15% among films), against a bar of 10% and 69% for predicting no change", "least_change_taken_as_resolved": "17%"}}}, "atoms_in_the_cell": {"Hf": 28, "O": 67, "Ta": 2, "Ti": 3}, "density_g_per_cm3": 8.811, "youngs_modulus_gpa": 148.221, "mean_coordination": 6.273, "mean_bond_length_angstrom": 2.096, "formation_energy_ev_per_atom": -3.633, "bulk_modulus_gpa": 130.501, "shear_modulus_gpa": 56.543, "failures": [], "structure_from_the_learned_potential": {"cubic_cell_side_angstrom": 10.763, "positions_angstrom": {"Hf": [[8.9, 9.835, 5.123], [2.316, 5.362, 6.612], [7.766, 7.916, 1.848], [5.638, 4.76, 3.029], [7.591, 2.086, 8.858], [5.312, 1.463, 1.03], [0.348, 6.811, 1.495], [3.391, 10.212, 10.267], [0.276, 1.49, 4.092], [0.084, 7.089, 4.697], [5.287, 4.531, 10.352], [2.026, 10.559, 6.918], [3.726, 2.472, 5.515], [2.122, 4.608, 3.01], [9.362, 5.355, 7.227], [2.942, 2.532, 8.629], [1.358, 4.85, 9.673], [6.397, 1.847, 4.37], [3.966, 7.56, 8.608], [10.678, 1.268, 9.652], [7.088, 9.943, 10.073], [8.904, 4.764, 3.267], [8.59, 1.059, 1.655], [1.79, 1.788, 1.312], [5.969, 4.413, 6.98], [7.184, 7.119, 5.165], [7.222, 6.915, 9.014], [3.097, 10.539, 3.638]], "O": [[7.208, 1.297, 0.009], [0.371, 7.765, 10.474], [5.966, 3.278, 8.866], [3.301, 9.532, 8.351], [1.345, 2.74, 10.195], [7.224, 6.106, 3.132], [2.987, 3.392, 1.72], [1.508, 3.903, 7.874], [6.615, 1.08, 2.531], [9.86, 3.102, 4.941], [7.779, 8.692, 6.257], [2.038, 6.555, 4.787], [5.017, 5.784, 1.135], [9.151, 2.828, 10.024], [4.095, 6.102, 3.417], [3.558, 1.242, 7.173], [0.164, 5.409, 3.252], [1.591, 0.106, 10.653], [1.352, 0.32, 2.82], [5.49, 8.138, 4.792], [7.03, 0.279, 8.445], [8.814, 3.494, 1.69], [9.328, 0.554, 3.452], [8.125, 3.58, 7.153], [10.509, 8.804, 5.53], [3.418, 8.608, 2.961], [9.442, 1.564, 7.999], [1.36, 1.164, 8.214], [2.301, 6.36, 8.622], [9.204, 7.296, 8.187], [8.099, 9.912, 1.281], [4.628, 0.748, 4.519], [3.918, 1.497, 10.102], [2.393, 3.981, 4.986], [10.104, 5.01, 9.038], [5.761, 2.62, 6.142], [7.375, 6.053, 7.141], [8.179, 8.478, 3.745], [0.712, 9.273, 7.971], [5.797, 3.42, 1.21], [2.097, 1.087, 5.118], [3.895, 3.976, 7.09], [9.071, 6.237, 1.543], [10.384, 0.618, 5.859], [7.477, 5.257, 10.202], [2.275, 6.247, 1.629], [5.331, 10.31, 0.18], [3.58, 8.12, 10.662], [3.599, 0.636, 1.804], [3.775, 6.968, 6.615], [9.453, 10.251, 9.658], [2.826, 9.289, 5.359], [0.213, 4.88, 0.582], [0.866, 2.918, 2.825], [5.811, 8.074, 1.698], [3.395, 4.226, 9.842], [5.91, 8.429, 9.001], [0.36, 5.912, 6.512], [7.8, 0.936, 5.575], [9.034, 6.022, 5.072], [7.307, 3.579, 3.808], [5.325, 5.937, 8.749], [5.868, 5.383, 5.231], [10.421, 1.301, 0.939], [4.723, 3.164, 3.824], [0.143, 8.067, 2.938], [8.101, 8.073, 10.418]], "Ta": [[3.732, 7.642, 4.715], [10.22, 8.616, 9.113]], "Ti": [[4.126, 7.348, 1.571], [9.164, 4.469, 0.106], [9.138, 2.01, 6.247]]}}, "structure_relaxed_by_dft": {"cubic_cell_side_angstrom": 10.741, "positions_angstrom": {"Hf": [[8.888, 9.82, 5.112], [2.31, 5.354, 6.604], [7.768, 7.893, 1.843], [5.634, 4.743, 3.015], [7.56, 2.091, 8.846], [5.298, 1.453, 1.046], [0.347, 6.793, 1.502], [3.389, 10.186, 10.264], [0.283, 1.511, 4.073], [0.089, 7.081, 4.694], [5.279, 4.525, 10.333], [2.016, 10.534, 6.911], [3.706, 2.463, 5.499], [2.125, 4.597, 3.0], [9.34, 5.349, 7.218], [2.949, 2.528, 8.611], [1.364, 4.84, 9.661], [6.373, 1.82, 4.373], [3.952, 7.551, 8.589], [10.657, 1.264, 9.626], [7.077, 9.928, 10.045], [8.9, 4.706, 3.307], [8.575, 1.055, 1.644], [1.788, 1.782, 1.293], [5.951, 4.408, 6.968], [7.172, 7.098, 5.146], [7.205, 6.905, 8.989], [3.07, 10.509, 3.625]], "O": [[7.184, 1.293, 0.007], [0.379, 7.732, 10.452], [5.926, 3.267, 8.84], [3.282, 9.511, 8.342], [1.349, 2.741, 10.17], [7.225, 6.082, 3.127], [3.011, 3.366, 1.723], [1.498, 3.9, 7.86], [6.611, 1.07, 2.53], [9.81, 3.13, 4.894], [7.767, 8.676, 6.244], [2.041, 6.548, 4.786], [5.001, 5.758, 1.141], [9.122, 2.813, 10.018], [4.079, 6.078, 3.413], [3.555, 1.23, 7.151], [0.17, 5.41, 3.251], [1.583, 0.111, 10.616], [1.331, 0.325, 2.809], [5.5, 8.132, 4.738], [7.0, 0.288, 8.415], [8.803, 3.48, 1.702], [9.317, 0.556, 3.443], [8.094, 3.581, 7.143], [10.516, 8.814, 5.526], [3.408, 8.582, 2.948], [9.416, 1.572, 7.983], [1.36, 1.18, 8.186], [2.304, 6.349, 8.602], [9.179, 7.272, 8.158], [8.073, 9.883, 1.284], [4.604, 0.746, 4.489], [3.903, 1.495, 10.096], [2.373, 3.973, 4.975], [10.074, 4.992, 9.03], [5.743, 2.613, 6.13], [7.348, 6.044, 7.121], [8.193, 8.45, 3.738], [0.677, 9.279, 7.988], [5.811, 3.406, 1.197], [2.088, 1.087, 5.1], [3.879, 3.967, 7.069], [9.059, 6.223, 1.523], [10.374, 0.652, 5.848], [7.451, 5.253, 10.179], [2.277, 6.219, 1.603], [5.324, 10.288, 0.19], [3.577, 8.099, 10.643], [3.577, 0.592, 1.781], [3.791, 6.95, 6.601], [9.405, 10.257, 9.664], [2.832, 9.274, 5.356], [0.21, 4.852, 0.595], [0.858, 2.934, 2.802], [5.813, 8.04, 1.68], [3.389, 4.227, 9.816], [5.899, 8.42, 8.997], [0.358, 5.902, 6.504], [7.792, 0.933, 5.569], [9.022, 6.013, 5.07], [7.279, 3.554, 3.806], [5.308, 5.931, 8.733], [5.854, 5.372, 5.21], [10.409, 1.314, 0.938], [4.714, 3.153, 3.817], [0.156, 8.063, 2.935], [8.135, 8.062, 10.372]], "Ta": [[3.737, 7.624, 4.71], [10.163, 8.598, 9.129]], "Ti": [[4.115, 7.327, 1.568], [9.148, 4.464, 0.116], [9.121, 2.015, 6.235]]}}, "run_times": ["melt and quench on the learned potential PET-MAD-S 1.6 (with VASP's single points, to correct its pressure), 6 runs (100 atoms): 5,341 to 12,214 s each on 4 vCPUs (AMD EPYC, Intel Xeon).", "r²SCAN+rVV10 relaxation in VASP, 6 runs (100 atoms): 528 to 2,968 s each on 16 vCPUs (AMD EPYC, Intel Xeon).", "r²SCAN response to a field in VASP, 4 runs (100 atoms): 923 to 1,735 s each on 16 vCPUs (AMD EPYC, Intel Xeon).", "r²SCAN+rVV10 force constants in VASP, 4 runs (100 atoms): 644 to 1,029 s each on 16 vCPUs (AMD EPYC, Intel Xeon).", "r²SCAN+rVV10 elastic constants in VASP, 6 runs (100 atoms): 913 to 1,662 s each on 16 vCPUs (AMD EPYC, Intel Xeon).", "HSE06 levels in VASP, 4 runs (100 atoms): 269 to 381 s each on 16 vCPUs (AMD EPYC, Intel Xeon).", "r²SCAN optical spectrum in VASP, 4 runs (100 atoms): 681 to 1,308 s each on 16 vCPUs (AMD EPYC)."]}